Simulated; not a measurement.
{"formula": "Na2PbP2O7", "space_group": "P-1", "property": "Bader charges", "method": {"name": "r²SCAN, with Bader's analysis of the density", "program": "our DFT code", "known_error": "In our tests on over 100 crystals, our DFT code's and VASP's mean charges of an element differed by 0.01 e in the median, and by about 0.3 e at most, in perchlorates, where our DFT code's match a calculation with all the electrons."}, "notes": ["Sites are numbered by element in the order of the structure's list, and are given only where an element's atoms differ by 0.05 e or more.", "A Bader charge is not an oxidation state: in a salt it's usually smaller, and in an alloy it also counts how the atoms share the space.", "Our own script averages the atoms' charges, and gives any maximum of the density on a bond between two like atoms of a non-metal or metalloid to those atoms.", "The values leave out spin–orbit coupling.", "The remaining notes are on the crystal's structure and ground state.", "The gap in r²SCAN is typically 20 to 30% too narrow, by our tests.", "With spin–orbit coupling a gap in r²SCAN is usually too narrow, so it needn't be nearer the real one than the gap without."], "structure": {"cell": {"a": 5.502, "b": 6.915, "c": 9.371, "alpha": 105.9, "beta": 96.77, "gamma": 108.7}, "sites": [["Na", "2i", 0.0909, 0.2856, 0.4927], ["Na", "2i", 0.3488, 0.6325, 0.2711], ["Pb", "2i", 0.1378, 0.1306, 0.8732], ["P", "2i", 0.2512, 0.6374, 0.8589], ["P", "2i", 0.4776, 0.8602, 0.6577], ["O", "2i", 0.0143, 0.6941, 0.8168], ["O", "2i", 0.2163, 0.4076, 0.7605], ["O", "2i", 0.2357, 0.0258, 0.342], ["O", "2i", 0.3257, 0.0134, 0.6748], ["O", "2i", 0.332, 0.6553, 0.5241], ["O", "2i", 0.3441, 0.6793, 0.027], ["O", "2i", 0.4962, 0.7978, 0.8137]], "relaxed_in": "r²SCAN", "starting_structure": "a measured one from the Crystallography Open Database"}, "values": {"mean_charges_e": {"Na": 0.9, "Pb": 1.49, "P": 3.85, "O": -1.57}, "charges_of_unlike_sites_e": {"O1": -1.57, "O2": -1.55, "O3": -1.55, "O4": -1.54, "O5": -1.6, "O6": -1.56, "O7": -1.62}, "mean_basin_volumes_Å3": {"Na": 8.8, "Pb": 21.8, "P": 2.9, "O": 16.2}}, "ground_state": {"method": "r²SCAN", "program": "our DFT code", "energy_above_hull_meV_per_atom": 0, "magnetic_order": "none"}, "run_times": {"this_property": ["Our DFT code, r²SCAN single point with Bader charges (24 atoms, 140 k-points): 19 s on 16 vCPUs (AMD EPYC)."]}}